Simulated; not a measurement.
{"formula": "Nb4Mo3Ir", "space_group": "Pmmm", "property": "plasma frequency and Fermi velocity", "method": {"name": "r²SCAN", "program": "The DFT code and BoltzTraP2 26.3.1", "known_error": "In our tests on 28 metals, its plasma frequencies missed the measured ones by 13% in the median and were mostly too high, most of all in the magnets Fe and FeSn, at 1.7 and 2.6 times the measured."}, "notes": ["BoltzTraP2 interpolated the bands from 4725 irreducible k-points. The sums over the Fermi surface are at 300 K, without spin–orbit coupling. The plasma frequency is Drude's, unscreened. All electrons are taken to have one mean free path λ, which isn't calculated. Correlations that make electrons heavier are left out."], "structure": {"cell": {"a": 3.225, "b": 4.538, "c": 9.042}, "sites": [["Nb", "1a", 0, 0, 0], ["Nb", "1c", 0, 0, 0.5], ["Nb", "2r", 0, 0.5, 0.2482], ["Mo", "1f", 0.5, 0.5, 0], ["Mo", "2s", 0.5, 0, 0.2555], ["Ir", "1h", 0.5, 0.5, 0.5]], "relaxed_in": "r²SCAN", "starting_structure": "a calculated one from the Alexandria database"}, "values": {"plasma_frequency_eV": 5.26, "rms_fermi_velocity_1e5_m_per_s": 5.2, "resistivity_times_mean_free_path_1e-16_ohm_m2": 10.4, "lowest_plasma_frequency_eV": 4.94, "highest_plasma_frequency_eV": 5.51, "resistivity_times_mean_free_path_along_best_axis_1e-16_ohm_m2": 9.65, "resistivity_times_mean_free_path_along_worst_axis_1e-16_ohm_m2": 11.3}, "ground_state": {"method": "r²SCAN", "program": "dft", "energy_above_hull_meV_per_atom": 22, "magnetic_order": "none"}, "notes_on_the_results": {"notes": ["The plasma frequency is 5.51 eV along a, 5.32 along b and 4.94 along c, with a root mean square of 5.26. On their own k-mesh, these sums have 0.65 states per eV and atom at the Fermi level.", "The resistivity times λ is 9.65 × 10⁻¹⁶ Ω m² along a, 10.3 along b and 11.3 along c, with a harmonic mean of 10.4."]}, "run_times": {"this_property": ["r²SCAN single point with band energies (8 atoms, 324 k-points, bands at 112 k-points): 19 s on 4 vCPUs (AMD EPYC).", "r²SCAN single point with band energies, 12 runs (8 atoms, 324 k-points): from 6 s (bands at 264 k-points) to 18 s (bands at 1,181 k-points) on 16 vCPUs (AMD EPYC), summing to 2.6 min.", "BoltzTraP2, band interpolation and Boltzmann transport, 4 runs (8 atoms): from 10 s (8 bands, 112 irreducible k-points) to 37 s (10 bands, 1,740 irreducible k-points) on 4 vCPUs (AMD EPYC), summing to 76 s.", "BoltzTraP2, band interpolation and Boltzmann transport (8 atoms, 10 bands, 4,725 irreducible k-points): 84 s on 32 vCPUs (AMD EPYC).", "Together these used 93 vCPU-minutes."]}}